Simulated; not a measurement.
{"property": "how strain changes a point defect's energies", "host": "fcc Au", "formula": "Au", "defect": "P on a site of Au", "symbol": "P_Au", "method": "Plane-wave PAW DFT, in a supercell of 108 sites with 6×6×6 k-points, Methfessel–Paxton smearing of 0.2 eV and the defect's own symmetry, at 0 K and without vibrations, dispersion or spin–orbit coupling. It started on that site and was rattled and relaxed, and no other site was searched. PBEsol relaxed the atoms to 0.005 eV/Å without strain, and to 0.01 at each strain of the series. r²SCAN and RPBE each moved the atoms again, without strain. Each method has its own lattice and elastic constants, and its cutoff's middle is 390 eV in PBEsol, 450 eV in r²SCAN and 390 eV in RPBE. Each relaxed cell was searched for lower electronic states of that symmetry. A strained one starts from the unstrained structure and magnetic order, so another form may come lower under strain. Dipoles come from the stress less the perfect supercell's, averaged over the defect's own symmetry.", "known_error": "On about 4×4×4 k-points the main method (PBEsol, or RPBE in Fe, Co and Ni) missed 63 measured volumes of solutes and vacancies in elemental metals by just over 25% of their mean size on average, with every clear sign right, which narrowly fails a mark that was set beforehand. It was worst in iron and for both vacancies that were checked, whose contractions came out about twice the measured ones. No compound was checked. The series' departures from straight lines depend on the k-mesh, and are unsure.", "definitions": "Strain and stress are positive in tension. The conventional cell's a lies along x and its b in the plane of x and y, and tensors are listed as xx, yy, zz, yz, xz and xy. The elastic dipole is minus the formation energy's slope in the strain, with the atoms' chemical potentials fixed. The relaxation volume is that energy's slope in the pressure, where 1 Å³ is 6.24 meV/GPa. It's the crystal's change of volume at a fixed number of sites. An atom's listed neighbours are only its nearest, and may leave out bonds that are over about a tenth longer. Under biaxial strain the crystal is a film on the named plane with a free face, and under uniaxial stress a bar along the named direction with free sides, both by linear elasticity. Slopes are for the printed orientation under each equivalent plane or direction. The series takes at each sign the one that lowers the energy most, as if the defect could turn.", "notes": ["At a biaxial strain of -2% in PBEsol, the defect may have changed its form, as an atom moved 0.34 Å."], "host_crystal": {"space_group": "Fm-3m", "a_b_c_Å": {"PBEsol": [4.083, 4.083, 4.083], "r²SCAN": [4.124, 4.124, 4.124], "RPBE": [4.198, 4.198, 4.198]}, "volume_per_atom_Å3": {"PBEsol": 17.01, "r²SCAN": 17.54, "RPBE": 18.5}, "bulk_modulus_GPa": {"PBEsol": 175, "r²SCAN": 154, "RPBE": 121}, "elastic_constants_in_PBEsol_GPa": {"C11": 193, "C12": 166, "C44": 34}}, "structure_in_PBEsol": {"point_group_within_0.04_Å": "4mm", "in_words": "One P has 4 Au at 2.63 Å and 4 Au at 2.89 Å, and lies 0.39 Å from a site of Au, which in the perfect crystal has 12 neighbours at a mean 2.89 Å.", "nearest_atoms_Å": ["P 0.00 0.00 0.00", "Au 2.05 1.66 0.00", "Au -2.05 1.66 0.00", "Au 0.00 1.66 2.05", "Au 0.00 1.66 -2.05", "Au 2.02 -0.40 2.02", "Au 2.02 -0.40 -2.02", "Au -2.02 -0.40 2.02", "Au -2.02 -0.40 -2.02"]}, "Bader_charges_and_volumes_in_PBEsol": "P +0.16 e and 14.8 Å³", "elastic_dipole_eV": {"PBEsol": [0.0, 0.4, 0.0, 0.0, 0.0, 0.0], "r²SCAN": [1.2, 1.5, 1.2, 0.0, 0.0, 0.0], "RPBE": [0.6, 0.9, 0.6, 0.0, 0.0, 0.0]}, "relaxation_volume_Å3": {"PBEsol": 0.1, "r²SCAN": 1.3, "RPBE": 1.0}, "slopes_of_the_formation_energy": {"meV_per_%_of_biaxial_strain": {"(1 1 1), (1 -1 -1), (1 1 -1), (1 -1 1)": {"PBEsol": -1, "r²SCAN": -7, "RPBE": -4}}, "meV_per_%_of_strain_under_uniaxial_stress": {"[1 0 0], [0 0 1]": {"PBEsol": 2, "r²SCAN": 1, "RPBE": 1}, "[0 1 0]": {"PBEsol": -4, "r²SCAN": -4, "RPBE": -3}}}, "agreement_of_the_methods": "Each of the defect's volumes and slopes has 3 methods. Of the 1 that aren't close to zero, they agree on every sign, and their range is a median 91% of the largest size.", "series_in_PBEsol": {"hydrostatic_pressure": {"volume_change_%": [-1.5, 0.0, 1.5], "pressure_GPa": [2.75, 0.0, -2.5], "defect": {"change_in_formation_energy_meV": [-2, 0, -6], "mean_distance_from_P_to_its_8_nearest_Au_Å": [2.762, 2.76, 2.762]}}, "biaxial_strain_on_(1 1 1)_unless_another_is_named": {"strain_%": [-2.0, -1.0, 0.0, 1.0, 2.0], "stress_GPa": [-4.1, -1.83, 0.0, 1.45, 2.59], "volume_change_per_unit_strain": 0.62, "defect": {"change_in_formation_energy_meV": [-64, -27, 0, -24, -50], "mean_distance_from_P_to_its_8_nearest_Au_Å": [2.801, 2.78, 2.76, 2.767, 2.769]}}, "uniaxial_stress_along_[1 0 0]_unless_another_is_named": {"strain_%": [-1.0, 0.0, 1.0], "stress_GPa": [-0.35, 0.0, 0.42], "volume_change_per_unit_strain": 0.07, "defect": {"direction": ["[1 0 0]", null, "[0 1 0]"], "change_in_formation_energy_meV": [-4, 0, -7], "mean_distance_from_P_to_its_8_nearest_Au_Å": [2.756, 2.76, 2.748]}}}, "run_times": ["PBEsol relaxation, in the DFT code (108 atoms): 134 s on 32 vCPUs (Intel Xeon).", "PBEsol relaxation and search for lower states of the perfect supercell, in the DFT code (108 atoms): 96 s on 32 vCPUs (Intel Xeon).", "PBEsol relaxation and search for lower states, in the DFT code (108 atoms): 465 s on 32 vCPUs (Intel Xeon).", "PBEsol relaxations and searches for lower states under strain of the perfect supercell, in the DFT code, 4 runs (108 atoms): 174 to 859 s each on 32 vCPUs (AMD EPYC).", "PBEsol relaxations and searches for lower states under strain, in the DFT code, 3 runs (108 atoms): 949 to 4,465 s each on 32 vCPUs (AMD EPYC).", "PBEsol relaxations and searches for lower states under strain, in the DFT code, in which at least one calculation stopped for want of memory, 2 runs (108 atoms): 576 to 632 s each on 32 vCPUs (AMD EPYC, Intel Xeon).", "r²SCAN relaxation and search for lower states of the perfect supercell, in the DFT code (108 atoms): 199 s on 32 vCPUs (AMD EPYC).", "r²SCAN relaxation and search for lower states, in the DFT code (108 atoms): 821 s on 32 vCPUs (AMD EPYC 9755).", "RPBE relaxation and search for lower states of the perfect supercell, in the DFT code (108 atoms): 80 s on 32 vCPUs (AMD EPYC).", "RPBE relaxation and search for lower states, in the DFT code (108 atoms): 419 s on 32 vCPUs (AMD EPYC 9755)."]}